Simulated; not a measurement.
{"formula": "Ca3Sn2O7", "space_group": "Cmc2_1", "property": "spontaneous polarisation and its reversal", "method": {"name": "r²SCAN, by the Berry phase along a path from a relaxed non-polar structure, at 0 K", "program": "The DFT code, with our own scripts for that structure, the path, the branch and the barrier", "known_error": "In our tests on 22 ferroelectric phases, the polarisation at 0 K was typically 28% from the one measured at finite temperature and usually too high, by half or more in all five with barriers under 5 meV per atom. At worst it was 6.6 times the measured one in SrBi₂Ta₂O₉ and 3.5 times in Sn₂P₂S₆, or 1.9 and 2.3 times other published values, which we took up only after seeing those misses. No measurement tests the barrier or the field."}, "notes": ["The polarisation is the change from the reference, a non-polar structure halfway to the reversed crystal, on the one branch that the Berry phase follows over 7 points of a path from there to the crystal, which are interpolated and not relaxed. It is the charge that this route carries, and one that moves other atoms, or turns whole molecules, can give another size or the opposite sign.", "The reference was relaxed with its symmetry held, and is given with its own axes, origin and order of sites.", "The reference is the top of the path. Another route could be easier.", "The ideal field comes from the path's steepest slope of the energy against the polarisation, with the whole crystal turning over at once. Real crystals switch at far lower fields, by moving the walls between domains, if they don't break down first.", "Where a cation has a lone pair, as Pb, Bi and Sn can, r²SCAN can greatly overstate the polar distortion, as it did in PbTiO₃ and Sn₂P₂S₆.", "The values leave out spin–orbit coupling.", "The remaining notes are on the crystal's structure and ground state.", "The gap in r²SCAN is typically 20 to 30% too narrow, by our tests."], "caution": "Some of these results are doubtful; see the notes after them.", "structure": {"cell": {"a": 19.661, "b": 5.561, "c": 5.72}, "sites": [["Ca", "4a", 0, 0.2362, 0], ["Ca", "8b", 0.1916, 0.2416, 0.1119], ["Sn", "8b", 0.1003, 0.2512, 0.555], ["O", "4a", 0, 0.3542, 0.5934], ["O", "8b", 0.0783, 0.0521, 0.255], ["O", "8b", 0.1212, 0.4483, 0.8524], ["O", "8b", 0.2003, 0.16, 0.5185]], "relaxed_in": "r²SCAN", "starting_structure": "a calculated one from the Materials Project"}, "values": {"spontaneous_polarisation_μC_per_cm2": 11.8, "switching_barrier_upper_bound_meV_per_atom": 33.1, "polar_well_depth_upper_bound_meV_per_atom": 33.1, "ideal_switching_field_upper_bound_MV_per_cm": 53.0, "its_components_along_the_axes_μC_per_cm2": {"c": 11.8}, "quanta_between_branches_μC_per_cm2": {"c": 29.3}, "shifts_along_the_polarisation_Å": {"Ca1": -0.28, "Ca2": 0.36, "Sn": 0.03, "O1": 0.25, "O2": -0.25, "O3": 0.3, "O4": -0.18}, "reference_band_gap_eV": 3.33, "reference_energy_above_the_crystal_meV_per_atom": 33.1, "reference_structure": {"space_group": "Cmcm", "cell": {"a": 19.686, "b": 5.682, "c": 5.629}, "sites": [["Ca", "4c", 0, 0.227, 0.25], ["Ca", "8g", 0.1911, 0.2401, 0.25], ["Sn", "8g", 0.1005, 0.7465, 0.25], ["O", "4c", 0, 0.6396, 0.25], ["O", "8e", 0.0765, 0, 0], ["O", "8e", 0.3753, 0, 0], ["O", "8g", 0.2002, 0.8415, 0.25]]}}, "ground_state": {"method": "r²SCAN", "program": "dft", "energy_above_hull_meV_per_atom": 25, "magnetic_order": "none"}, "notes_on_the_results": {"notes": ["The shifts of the crystal's sites run from the reference to the crystal, and are measured from the mean of the O atoms. The largest shift in any direction is 0.42 Å, of O.", "The path has a gap at every point that was calculated.", "Another reference, in space group Cmce, lies 58.0 meV per atom above the crystal. Its unrelaxed path's barrier is 58.0 meV per atom. It gives the same polarisation.", "The search went on to far references, which take a large shear, or a shift of over 1.2 Å for some atom or 0.56 Å as a root mean square. Their paths' values are printed only for comparison, since a real crystal may well not switch by so long a route.", "A far one, in space group C2/c, lies 268 meV per atom above the crystal. Its unrelaxed path's barrier is 297 meV per atom, and it carries 76.1 μC/cm².", "The remaining notes are on the crystal's structure and ground state.", "Learned potentials relaxed some other structures of this formula and put them higher, and DFT didn't calculate them, so one may still be lower."]}, "run_times": {"this_property": ["r²SCAN relaxation, 4 runs (24 atoms): from 8 s (36 k-points, 6 steps) to 16 s (36 k-points, 7 steps) on 16 vCPUs (AMD EPYC), summing to 45 s.", "r²SCAN single point, 3 runs (24 atoms): from 11 s (128 k-points) to 15 s (189 k-points) on 16 vCPUs (AMD EPYC), summing to 40 s.", "r²SCAN single point with band energies, 3 runs (24 atoms): from 11 s (36 k-points, bands at 43 k-points) to 17 s (32 k-points, bands at 51 k-points) on 16 vCPUs (AMD EPYC), summing to 43 s.", "r²SCAN single point with band energies, 3 runs (24 atoms): from 17 s (36 k-points, bands at 8 k-points) to 21 s (32 k-points, bands at 10 k-points) on 4 vCPUs (AMD EPYC), summing to 58 s.", "r²SCAN single point with Berry-phase polarisation, 13 runs (24 atoms, 5×5×5 k-mesh): 68 s to 2.1 min each on 4 vCPUs (AMD EPYC), summing to 23 min.", "r²SCAN single point with Berry-phase polarisation, 10 runs (24 atoms, 5×5×5 k-mesh): 50 s to 1.7 min each on 16 vCPUs (AMD EPYC), summing to 12 min.", "Together these used 5.3 vCPU-hours."]}}